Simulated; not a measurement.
{"material": "amorphous SiO₂/largely crystalline HfO₂ with an oxide layer of 50% Ge and 50% Nb", "family": "dipole layers between amorphous silica and largely crystalline hafnia", "design": {"dopant": "Nb", "codopant": "Ge", "share": 50}, "added_cations_1e14_per_cm2": {"Ge": 3.63, "Nb": 3.63}, "method": "Learned potentials made this structure. NEP89 quenched the two films, and PET-MAD relaxed them, and then, with every mass set to 25 u, melted the middle of the stack at 5000 K, held it at 3200 K for 4.5 ps, cooled it to 1400 K in 9 ps and then to 100 K, and relaxed it. r²SCAN at 500 eV (PAW, Γ point, dipole correction) then relaxed it for up to 12 steps, towards 0.12 eV/Å. Atoms tagged 0 stayed where the potentials put them, and those tagged 2 moved as one body. The undoped stacks' and crystalline oxides' values were calculated beforehand in the DFT code, with the same PAW files. A threshold shift is the vacuum step of a blank, which is the same stack with a layer of HfO₂, less this stack's.", "check_against_measurements": "This method missed its check: for six elements, differences between mean shifts were 0.32 V off, where 0.25 was allowed and predicting no change gives 0.44. That supports a large change's direction, and not its size. The other quantities are unchecked. No measured shift was compared for Ge. No measured shift was compared for Nb.", "limits": "There is no silicon channel, gate metal or fixed charge, and the layer was put at the interface by hand. The potentials have no explicit long-range electrostatics. PET-MAD's energies favour large dipoles more than r²SCAN's do, so it probably exaggerates differences between layers. The slab's free faces can set its gap. The melt's height is fixed by an assumed volume for each oxide, which the added thickness mostly repeats.", "note": "This is one small glass. Its step scatters from glass to glass by 0.6 to 1.2 V, depending on the layer, so only the mean of many is a prediction. A state's shares are as the DFT code divides it among the atoms, and another division would give other shares.", "zero_of_the_shifts": "The blank only adds HfO₂ to HfO₂, which should shift nothing, yet its vacuum step lies 0.26 ± 0.05 V from that of the stack with no layer, for an unknown cause. So the zero of these shifts is unsure by about that much, and those from the blank were mostly more negative than the measured ones. This layer's mean shift is negative from the blank and positive from the stack with no layer, so the calculation doesn't show which way it moves a threshold.", "threshold_shift_of_all_cells_V": {"mean": -0.135, "standard_error": 0.064, "cells": 125, "mean_from_the_stack_with_no_layer": 0.124}, "r2SCAN": {"vacuum_step_hafnia_less_silica_eV": -1.78, "slab_gap_eV": 3.337, "highest_filled_state_shares": {"Si": 0.0, "O": 0.95, "Hf": 0.02, "Ge": 0.0, "Nb": 0.03}, "lowest_empty_state_shares": {"Si": 0.02, "O": 0.33, "Hf": 0.01, "Ge": 0.0, "Nb": 0.64}, "threshold_shift_V": -0.525, "largest_force_left_eV_per_angstrom": 0.092, "dopants": {"Ge": {"effective_coordination_number": 4.17, "oxygen_bond_angstrom": 1.772, "share_of_its_oxygens_on_Si": 0.53, "share_of_its_oxygens_on_Hf": 0.35}, "Nb": {"effective_coordination_number": 4.47, "oxygen_bond_angstrom": 1.918, "share_of_its_oxygens_on_Si": 0.5, "share_of_its_oxygens_on_Hf": 0.22}}, "Si_O_Si_bridges": 38, "oxygens_on_one_Si": 20, "O_O_bonds": 0}, "structure_from_the_learned_potentials": {"cell_angstrom": [10.5, 10.5, 30.0], "elements": "Si O Si Si Si O O Si O O Si O O O O O Si O Si O O O O Si O Si Si O O O O Si O O O Si Si Si O O O Si Si Si Si O Si O O O O O O Si O O Si O O O O O O O O O Si O O Si O O Hf Hf O O O O Hf O Hf O O O O O O O Hf O O O O Hf Hf O O O Hf Hf O O Hf Hf O O O Hf O O O O O O O Hf Hf O Hf O O O O O O O O Hf O Hf O Hf Hf O O Hf O Hf O Hf O Hf Hf O O O Ge Ge O O O O O O O O Ge O O Nb Nb Ge O O O O Nb O Nb O", "tags": "00010100000110000111010101100011010000111011011010101100001101001110101121222121112211121121222212212221221122112221221111221112121121122122111111111111111111111111111111", "positions_angstrom": [[4.517, 4.554, 6.444], [3.075, 4.313, 7.138], [4.161, 9.939, 6.462], [1.491, 5.689, 16.969], [8.043, 7.101, 6.527], [4.119, 0.975, 10.507], [4.951, 3.144, 5.788], [3.866, 0.668, 8.942], [1.1, 3.578, 8.804], [8.564, 9.489, 8.893], [5.426, 1.963, 6.805], [10.264, 6.275, 12.474], [0.606, 2.646, 17.138], [9.339, 2.092, 8.533], [1.422, 2.11, 6.697], [8.844, 5.83, 5.931], [1.598, 0.598, 7.278], [5.614, 8.216, 12.858], [6.767, 1.173, 12.249], [7.514, 8.112, 10.85], [9.036, 8.365, 6.589], [4.653, 3.567, 10.837], [6.899, 2.22, 7.371], [2.016, 2.997, 16.313], [2.257, 0.732, 8.756], [5.364, 4.993, 11.119], [8.833, 8.974, 10.418], [7.51, 6.721, 8.025], [4.508, 1.939, 8.159], [8.569, 0.456, 6.636], [4.398, 5.87, 12.078], [0.489, 7.566, 11.843], [5.689, 4.797, 7.551], [1.992, 2.214, 14.887], [2.621, 10.382, 6.242], [6.006, 6.187, 8.324], [9.541, 4.578, 6.646], [8.461, 1.982, 7.152], [2.017, 7.284, 11.461], [5.604, 5.92, 9.828], [10.153, 8.031, 10.544], [9.264, 9.726, 7.426], [4.19, 2.192, 11.581], [10.137, 5.016, 13.487], [1.624, 3.633, 7.252], [3.02, 9.545, 12.534], [2.088, 9.035, 13.726], [5.227, 0.574, 5.99], [6.882, 4.834, 11.679], [0.638, 4.596, 6.387], [2.781, 2.425, 12.331], [5.017, 7.252, 7.603], [2.007, 10.43, 18.882], [6.161, 8.776, 11.442], [9.304, 4.631, 8.28], [4.519, 5.859, 5.454], [5.155, 7.275, 5.976], [0.322, 10.137, 7.47], [10.41, 5.416, 17.375], [9.157, 10.076, 11.59], [6.736, 7.377, 5.592], [7.569, 2.171, 11.252], [4.384, 8.617, 5.555], [4.37, 9.854, 8.101], [8.888, 4.009, 13.217], [9.676, 3.767, 10.696], [1.587, 2.619, 13.381], [8.979, 3.137, 6.13], [0.527, 8.827, 13.073], [10.008, 3.449, 9.165], [5.356, 1.835, 12.668], [0.974, 4.111, 13.332], [3.723, 2.857, 23.026], [2.02, 6.484, 20.377], [8.966, 1.446, 22.541], [3.725, 1.485, 24.501], [1.975, 3.975, 22.724], [3.774, 0.009, 20.713], [0.224, 2.86, 23.022], [7.266, 2.482, 20.887], [5.47, 1.162, 20.358], [3.977, 9.037, 17.036], [5.471, 1.446, 22.54], [3.72, 6.744, 24.472], [7.137, 7.826, 20.744], [0.002, 2.665, 20.849], [7.375, 10.477, 20.261], [1.978, 9.231, 22.712], [5.365, 6.372, 20.381], [7.829, 0.899, 13.477], [7.223, 4.305, 24.545], [0.297, 5.339, 20.421], [3.72, 4.302, 24.547], [0.226, 8.115, 22.993], [5.471, 5.453, 24.11], [8.972, 3.972, 22.73], [9.586, 0.165, 18.489], [3.729, 9.541, 24.531], [8.976, 0.19, 24.118], [9.178, 1.548, 16.902], [5.471, 3.973, 22.734], [0.225, 4.305, 24.539], [7.226, 8.111, 22.997], [3.683, 9.137, 19.128], [0.222, 6.745, 24.464], [5.469, 6.7, 22.518], [5.139, 0.054, 18.618], [9.001, 6.405, 20.434], [5.48, 9.229, 22.715], [1.975, 6.704, 22.514], [5.576, 2.564, 18.927], [3.648, 5.246, 20.508], [7.22, 1.487, 24.502], [0.227, 9.542, 24.531], [0.225, 1.486, 24.492], [9.088, 1.239, 20.385], [3.727, 8.112, 22.994], [7.22, 6.745, 24.473], [7.15, 3.874, 19.363], [3.744, 7.817, 20.847], [9.782, 5.691, 14.908], [3.337, 2.9, 17.212], [8.967, 6.701, 22.515], [7.23, 9.542, 24.536], [8.749, 5.035, 18.969], [2.128, 5.267, 18.434], [1.924, 4.588, 15.89], [1.975, 5.453, 24.103], [7.5, 6.168, 16.594], [7.22, 2.858, 23.028], [1.665, 7.188, 16.478], [0.375, 9.231, 19.303], [8.973, 5.452, 24.105], [0.266, 0.067, 20.796], [0.285, 7.828, 20.91], [5.478, 0.19, 24.119], [1.979, 1.448, 22.539], [0.157, 3.824, 19.034], [8.975, 9.23, 22.713], [1.978, 0.191, 24.116], [8.908, 2.569, 18.818], [2.083, 1.224, 20.468], [3.825, 3.716, 18.986], [7.14, 5.298, 20.814], [1.951, 7.928, 18.973], [7.035, 8.88, 17.797], [8.931, 5.141, 16.339], [7.568, 8.946, 19.409], [6.465, 10.347, 11.414], [8.535, 3.466, 16.364], [5.544, 5.017, 18.781], [5.173, 7.56, 18.752], [4.796, 0.854, 15.529], [0.373, 1.554, 12.913], [2.098, 9.52, 15.242], [6.156, 8.746, 15.622], [8.206, 3.727, 11.655], [4.78, 8.436, 10.582], [9.762, 0.389, 15.211], [9.624, 0.268, 13.37], [3.848, 7.719, 12.073], [3.088, 8.024, 15.861], [2.907, 7.572, 14.027], [4.405, 6.713, 16.119], [7.332, 0.951, 16.765], [9.098, 8.041, 19.136], [5.713, 10.452, 16.646], [3.878, 2.525, 20.817], [6.0, 7.365, 16.842], [1.931, 2.895, 19.394]]}, "structure_after_r2SCAN": {"cell_angstrom": [10.5, 10.5, 30.0], "elements": "Si O Si Si Si O O Si O O Si O O O O O Si O Si O O O O Si O Si Si O O O O Si O O O Si Si Si O O O Si Si Si Si O Si O O O O O O Si O O Si O O O O O O O O O Si O O Si O O Hf Hf O O O O Hf O Hf O O O O O O O Hf O O O O Hf Hf O O O Hf Hf O O Hf Hf O O O Hf O O O O O O O Hf Hf O Hf O O O O O O O O Hf O Hf O Hf Hf O O Hf O Hf O Hf O Hf Hf O O O Ge Ge O O O O O O O O Ge O O Nb Nb Ge O O O O Nb O Nb O", "tags": "00010100000110000111010101100011010000111011011010101100001101001110101121222121112211121121222212212221221122112221221111221112121121122122111111111111111111111111111111", "positions_angstrom": [[4.517, 4.554, 6.444], [3.075, 4.313, 7.138], [4.161, 9.939, 6.462], [1.694, 5.219, 17.029], [8.043, 7.101, 6.527], [4.174, 0.903, 10.505], [4.951, 3.144, 5.788], [3.866, 0.668, 8.942], [1.1, 3.578, 8.804], [8.564, 9.489, 8.893], [5.426, 1.963, 6.805], [10.348, 6.107, 12.554], [0.832, 2.165, 17.159], [9.339, 2.092, 8.533], [1.422, 2.11, 6.697], [8.844, 5.83, 5.931], [1.598, 0.598, 7.278], [5.63, 8.113, 12.829], [6.832, 1.083, 12.282], [7.502, 8.039, 10.802], [9.036, 8.365, 6.589], [4.718, 3.484, 10.838], [6.899, 2.22, 7.371], [2.216, 2.547, 16.31], [2.257, 0.732, 8.756], [5.406, 4.923, 11.117], [8.846, 8.861, 10.39], [7.51, 6.721, 8.025], [4.508, 1.939, 8.159], [8.569, 0.456, 6.636], [4.415, 5.77, 12.069], [0.502, 7.407, 11.863], [5.689, 4.797, 7.551], [2.124, 1.863, 14.832], [2.621, 10.382, 6.242], [6.006, 6.187, 8.324], [9.541, 4.578, 6.646], [8.461, 1.982, 7.152], [2.03, 7.184, 11.436], [5.641, 5.866, 9.831], [10.117, 7.848, 10.578], [9.264, 9.726, 7.426], [4.266, 2.112, 11.588], [10.224, 4.821, 13.537], [1.624, 3.633, 7.252], [3.037, 9.363, 12.682], [2.115, 8.763, 13.846], [5.227, 0.574, 5.99], [6.912, 4.76, 11.704], [0.638, 4.596, 6.387], [2.843, 2.309, 12.314], [5.017, 7.252, 7.603], [2.232, 9.871, 18.927], [6.166, 8.705, 11.427], [9.304, 4.631, 8.28], [4.519, 5.859, 5.454], [5.155, 7.275, 5.976], [0.322, 10.137, 7.47], [10.62, 4.932, 17.438], [9.209, 9.946, 11.563], [6.736, 7.377, 5.592], [7.616, 2.088, 11.28], [4.384, 8.617, 5.555], [4.37, 9.854, 8.101], [8.935, 3.875, 13.237], [9.677, 3.749, 10.696], [1.66, 2.406, 13.383], [8.979, 3.137, 6.13], [0.565, 8.624, 13.12], [10.008, 3.449, 9.165], [5.417, 1.751, 12.692], [1.043, 3.894, 13.392], [3.956, 2.217, 23.065], [2.244, 5.895, 20.413], [9.199, 0.806, 22.58], [3.958, 0.845, 24.54], [2.208, 3.335, 22.763], [3.992, -0.585, 20.762], [0.457, 2.22, 23.061], [7.502, 1.875, 20.922], [5.694, 0.572, 20.398], [4.167, 8.541, 17.057], [5.704, 0.806, 22.579], [3.954, 6.104, 24.511], [7.337, 7.222, 20.76], [0.262, 2.043, 20.874], [7.615, 9.876, 20.294], [2.211, 8.591, 22.751], [5.583, 5.779, 20.403], [7.905, 0.781, 13.492], [7.456, 3.665, 24.584], [0.525, 4.746, 20.458], [3.953, 3.662, 24.586], [0.459, 7.475, 23.032], [5.704, 4.813, 24.149], [9.205, 3.332, 22.769], [9.846, -0.362, 18.51], [3.962, 8.901, 24.57], [9.209, -0.45, 24.157], [9.382, 1.061, 16.931], [5.704, 3.333, 22.774], [0.458, 3.665, 24.578], [7.459, 7.471, 23.036], [3.902, 8.57, 19.174], [0.455, 6.105, 24.503], [5.702, 6.06, 22.557], [5.381, -0.538, 18.682], [9.236, 5.832, 20.47], [5.713, 8.589, 22.754], [2.208, 6.064, 22.553], [5.795, 1.98, 18.974], [3.871, 4.649, 20.535], [7.453, 0.847, 24.541], [0.46, 8.902, 24.57], [0.458, 0.846, 24.531], [9.316, 0.651, 20.41], [3.96, 7.472, 23.033], [7.453, 6.105, 24.512], [7.376, 3.3, 19.415], [3.988, 7.215, 20.886], [9.924, 5.389, 15.014], [3.544, 2.403, 17.197], [9.2, 6.061, 22.554], [7.463, 8.902, 24.575], [8.966, 4.479, 19.009], [2.342, 4.74, 18.473], [2.131, 4.146, 15.93], [2.208, 4.813, 24.142], [7.644, 5.639, 16.668], [7.454, 2.218, 23.066], [1.852, 6.724, 16.545], [0.592, 8.67, 19.337], [9.206, 4.812, 24.144], [0.477, -0.546, 20.848], [0.496, 7.218, 20.942], [5.711, -0.45, 24.158], [2.212, 0.808, 22.578], [0.392, 3.259, 19.058], [9.208, 8.59, 22.752], [2.212, -0.449, 24.156], [9.134, 2.022, 18.861], [2.296, 0.653, 20.502], [4.054, 3.136, 19.006], [7.363, 4.7, 20.861], [2.175, 7.366, 19.042], [7.235, 8.31, 17.813], [9.126, 4.689, 16.416], [7.759, 8.351, 19.43], [6.502, 10.269, 11.44], [8.793, 2.994, 16.393], [5.772, 4.434, 18.826], [5.352, 6.969, 18.749], [5.03, 0.376, 15.593], [0.428, 1.388, 12.892], [2.161, 9.119, 15.396], [6.345, 8.251, 15.634], [8.234, 3.651, 11.679], [4.781, 8.377, 10.574], [9.904, 0.039, 15.16], [9.68, 0.098, 13.333], [3.858, 7.612, 12.048], [3.223, 7.59, 15.866], [2.955, 7.287, 14.027], [4.547, 6.269, 16.047], [7.553, 0.427, 16.843], [9.31, 7.491, 19.18], [5.93, 9.93, 16.685], [4.094, 1.921, 20.853], [6.144, 6.85, 16.842], [2.168, 2.329, 19.418]]}, "run_times": ["melt and quench of 2 cells with the learned potential PET-MAD, 64 runs (170 atoms): 2,487 to 5,472 s each on 4 vCPUs (AMD EPYC, Intel Xeon).", "r²SCAN relaxation, 128 runs (170 atoms): 121 to 1,749 s each on 16 vCPUs (AMD EPYC, Intel Xeon).", "HSE06 single point, 4 runs (170 atoms): 461 to 986 s each on 16 vCPUs (AMD EPYC, Intel Xeon)."]}